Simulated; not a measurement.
{"formula": "Rb3(CO3)F", "space_group": "R-3c", "property": "Seebeck coefficient against doping and temperature", "of": {"carriers": "electrons"}, "method": {"name": "Boltzmann equation at a constant relaxation time, on HSE06's bands with spin–orbit coupling, as our own script fitted them to its levels and r²SCAN's", "program": "The DFT code and BoltzTraP2 26.3.1", "known_error": "In our only tests with gaps over 1 eV in r²SCAN, on three oxides and TiCoSb, whose gaps reach 2.2 eV, it fell short of all 14 measured coefficients, typically by a third."}, "notes": ["BoltzTraP2 interpolated the bands from 63 k-points that symmetry leaves distinct, and misses further points near the edges by about 1 meV.", "Each mass is that of one parabolic band with as many electrons and the same conductivity or Seebeck coefficient.", "The values without an axis are for grains of all orientations side by side.", "While one sign of carrier conducts, the coefficient depends on how the relaxation time changes with energy, and not on its length. The second set of values has scattering in proportion to the density of states, which in doped crystals missed measurements by more, nearly always falling short, and sometimes had the wrong sign.", "The highest power factor is sought among the dopings of 10¹⁷ to 10²¹ per cm³ that give the coefficient the carriers' own sign, and leave the Fermi level within 0.5 eV of the gap.", "Doping only moves the Fermi level in the static crystal's bands, which is crude at 10²¹ per cm³. Phonon drag and polarons are left out, and whether the crystal can be so doped or so heated isn't calculated.", "The remaining notes are on the crystal's structure and ground state.", "The gap in r²SCAN is typically 20 to 30% too narrow, by our tests."], "caution": "Some of these results are doubtful; see the notes after them.", "structure": {"cell": {"a": 7.809, "c": 17.018}, "sites": [["Rb", "18e", 0.4283, 0, 0.25], ["C", "6a", 0, 0, 0.25], ["O", "18e", 0.8339, 0, 0.25], ["F", "6b", 0, 0, 0]], "relaxed_in": "r²SCAN", "starting_structure": "a measured one from the Crystallography Open Database"}, "values": {"net_doping_per_cm3": [1e+18, 1e+19, 1e+20, 1e+21], "seebeck_coefficient_microvolt_per_K": {"300 K": [-408, -217, -70, null], "600 K": [-498, -302, -127, null], "900 K": [-551, -354, -169, null]}, "seebeck_coefficient_with_scattering_by_density_of_states_microvolt_per_K": {"300 K": [-359, -174, -47, null], "600 K": [-450, -256, -92, null], "900 K": [-503, -307, -128, null]}, "seebeck_coefficient_by_axis_microvolt_per_K": {"a": {"300 K": [-408, -216, -70, null], "600 K": [-497, -302, -126, null], "900 K": [-550, -354, -169, null]}, "c": {"300 K": [-409, -218, -71, null], "600 K": [-499, -303, -128, null], "900 K": [-552, -355, -170, null]}}, "conductivity_over_relaxation_time_1e18_per_ohm_m_s": {"300 K": [0.054, 0.54, 5.2, null], "600 K": [0.053, 0.53, 5.2, null], "900 K": [0.052, 0.52, 5.1, null]}, "conductivity_over_relaxation_time_by_axis_1e18_per_ohm_m_s": {"a": {"300 K": [0.053, 0.53, 5.1, null], "600 K": [0.052, 0.52, 5.0, null], "900 K": [0.05, 0.5, 4.9, null]}, "c": {"300 K": [0.056, 0.56, 5.6, null], "600 K": [0.056, 0.56, 5.5, null], "900 K": [0.055, 0.55, 5.4, null]}}, "fermi_level_above_the_conduction_band_bottom_eV": {"300 K": [-0.06, 0.01, 0.15, null], "600 K": [-0.17, -0.04, 0.13, null], "900 K": [-0.3, -0.12, 0.11, null]}, "conductivity_mass_in_electron_masses": {"300 K": [0.52, 0.52, 0.54, null], "600 K": [0.53, 0.53, 0.54, null], "900 K": [0.54, 0.54, 0.55, null]}, "seebeck_mass_in_electron_masses": {"300 K": [0.51, 0.52, 0.52, null], "600 K": [0.52, 0.52, 0.52, null], "900 K": [0.52, 0.52, 0.53, null]}, "highest_power_factor_over_relaxation_time_1e10_W_per_m_K2_s": {"300 K": 3.0, "600 K": 8.4, "900 K": 15}, "doping_at_that_power_factor_per_cm3": {"300 K": 3e+19, "600 K": 9e+19, "900 K": 2e+20}, "seebeck_coefficient_at_that_power_factor_microvolt_per_K": {"300 K": -128, "600 K": -132, "900 K": -133}, "gap_of_these_bands_eV": 5.39}, "ground_state": {"method": "r²SCAN", "program": "dft", "energy_above_hull_meV_per_atom": 6, "magnetic_order": "none"}, "notes_on_the_results": {"notes": ["The bands are r²SCAN's, corrected by a fit to HSE06's own levels at 34 k-points. Near the edges the fit misses a point that is left out of it by about 1 meV, on average.", "The bands have a gap of 5.39 eV, against a gap of 4.25 eV in r²SCAN with spin–orbit coupling.", "Within 0.3 eV of their bottom, the conduction bands have minima at Γ (one valley).", "A null Seebeck coefficient at one doping is where the Fermi level would lie over 0.5 eV beyond the gap, which wasn't calculated."]}, "run_times": {"this_property": ["r²SCAN+SOC single point with band energies, 4 runs (16 atoms, 50 k-points): from 9 s (bands at 4 k-points) to 26 s (bands at 46 k-points) on 16 vCPUs (AMD EPYC), summing to 66 s.", "Gaussian-process model of a hybrid's correction to the bands, 3 runs: 1 s each on 4 vCPUs (AMD EPYC), summing to 3 s.", "HSE06+SOC single point with band energies, 2 runs (16 atoms, 16 k-points, light settings): 2.0 min (bands at 12 k-points) and 3.3 min (bands at 18 k-points) on 16 vCPUs (AMD EPYC).", "BoltzTraP2, band interpolation and Boltzmann transport (16 atoms, 3 bands, 63 irreducible k-points): 3 s on 4 vCPUs (AMD EPYC).", "BoltzTraP2, band interpolation and search for valleys (16 atoms, 3 bands, 63 irreducible k-points): 2 s on 4 vCPUs (AMD EPYC).", "Together these used 1.7 vCPU-hours."]}}